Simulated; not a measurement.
{"formula": "CoNi5Pt2", "space_group": "I4/mmm", "property": "orbital make-up of the electronic states", "method": {"name": "r²SCAN, with Löwdin's projections of the states", "program": "our DFT code", "known_error": "In our tests on 61 crystals, our DFT code and VASP agreed within 0.05 eV on a centre and 1 point on a share nine times in ten, but another choice of orbitals often changes a share by 10 to 60% of itself, and typically moves a centre by 0.1 eV, or by 0.3 for an early metal's d and 0.7 for a metal's p."}, "notes": ["Our DFT code projects the states on free atoms' orbitals, made orthogonal by Löwdin's method, and our own script averages over energy, so counts and shares are approximate.", "A shell's centre is the mean energy of the middle 80% of its filled states, over all its element's atoms, and its marks are the means around their 10% and 90% points. Its count includes its share of the bonds, so a formally empty shell has one too.", "Energies are from the Fermi level, and states are counted down to −12 eV. A shell may have gaps between its marks, so its centre is a mean and needn't be a level. Weight in a distant band can pull a mark far out, and the centre too.", "Densities of states are of both spins, and are converged to about 5%, except beside narrow peaks and in dips. Those at the Fermi level are averaged over about 0.1 eV, so beside a steep edge they take in its tail.", "The rest of the states lies in shells that aren't named, such as most elements' outer s, or in no orbital, as between the atoms. Most metals' empty p shells aren't projected on, so their neighbours' counts and shares take in part of that weight.", "These states are calculated without spin–orbit coupling, which would split Pt 5d.", "The remaining notes are on the crystal's structure and ground state.", "r²SCAN puts the magnetic metals Cr, Fe and Co too low in energy beside many of their compounds, so one that has been made can seem unstable, most of all where that element is among its competing phases.", "r²SCAN can give a metal moments that are too large, or that the real one lacks, and can choose the wrong order."], "values": {"filled_shells": {"Co 3d": {"electrons_per_atom": 7.6, "centre_eV": -3.25, "lower_mark_eV": -5.0, "upper_mark_eV": -1.1}, "Ni 3d": {"electrons_per_atom": 8.8, "centre_eV": -2.17, "lower_mark_eV": -4.2, "upper_mark_eV": -0.7}, "Pt 5d": {"electrons_per_atom": 9.0, "centre_eV": -3.74, "lower_mark_eV": -6.2, "upper_mark_eV": -0.9}}, "states_at_the_fermi_level_per_eV_per_atom": 1.03, "mean_states_per_eV_per_atom_in_ranges_from_the_fermi_level": {"−1.5 to 0 eV": 1.73, "−0.3 to 0 eV": 1.05, "0 to 0.3 eV": 0.88, "0 to 1.5 eV": 0.73}, "shares_at_the_fermi_level_percent": {"Ni 3d": 68, "Pt 5d": 14, "Co 3d": 8, "the rest": 10}, "states_at_the_fermi_level_per_eV_per_atom_of_its_element": {"Co 3d": 0.65, "Ni 3d": 1.13, "Pt 5d": 0.6}}, "structure": {"cell": {"a": 3.745, "c": 13.607}, "sites": [["Co", "2a", 0, 0, 0], ["Ni", "2b", 0, 0, 0.5], ["Ni", "8g", 0, 0.5, 0.1145], ["Pt", "4e", 0, 0, 0.2503]], "relaxed_in": "r²SCAN", "starting_structure": "a calculated one from the Alexandria database"}, "ground_state": {"method": "r²SCAN", "program": "our DFT code", "energy_above_hull_meV_per_atom": 57, "magnetic_order": "ferromagnetic"}, "notes_on_the_results": {"notes": ["Within 1.5 eV of the Fermi level the density of states, per eV and atom and averaged over about 0.1 eV, is highest (2.62) at −1.30 eV. Within 1.5 eV of the Fermi level it is lowest (0.25) at the upper end of that range."]}, "run_times": {"this_property": ["Our DFT code, r²SCAN single point with density of states (8 atoms, 10×10×10 k-mesh, 18×18×18 k-mesh for the density of states, spin-polarised): 43 s on 16 vCPUs (AMD EPYC)."]}}